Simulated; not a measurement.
{"formula": "CdMn5Br12", "space_group": "C2/m", "property": "band gap", "method": {"name": "HSE06, without phonons or spin–orbit coupling", "program": "dft"}, "notes": ["Whether the gap is direct is left open, since the calculated cell is nearly 3 copies of a smaller one, whose bands it folds together.", "Excitations within a partly filled d shell can absorb light far below this gap.", "The remaining notes are on the crystal's structure and ground state.", "r²SCAN+U+rVV10 can choose the wrong magnetic order, or give one to a crystal that really has none."], "caution": "The crystal's structure or ground state is in some doubt; see the notes after the results.", "values": {"band_gap_eV": 4.14, "gap_type": null, "least_direct_gap_eV": null, "sizes_of_the_largest_moments_within_atomic_spheres_μB": {"Mn": 4.57}}, "structure": {"cell": {"a": 6.724, "b": 11.646, "c": 12.723, "beta": 100.14}, "sites": [["Cd", "2a", 0, 0, 0], ["Mn", "2d", 0, 0.5, 0.5], ["Mn", "4g", 0, 0.3334, 0], ["Mn", "4h", 0, 0.1667, 0.5], ["Br", "4i", 0.2066, 0, 0.6205], ["Br", "4i", 0.3831, 0, 0.1232], ["Br", "8j", 0.2068, 0.3334, 0.6204], ["Br", "8j", 0.13, 0.171, 0.8768]], "relaxed_in": "r²SCAN+U+rVV10 (U = 1.7 eV on Mn)", "starting_structure": "a guess, made by putting other elements into another crystal's structure, and relaxing or resizing it with learned potentials"}, "ground_state": {"method": "r²SCAN+U+rVV10", "program": "dft", "energy_above_hull_meV_per_atom": 1, "band_gap_eV": 3.5, "magnetic_order": "ferrimagnetic", "kind_of_order_is_decided_in_this_method": false}, "notes_on_the_results": {"notes": ["The remaining notes are on the crystal's structure and ground state.", "The magnetic order is undecided, since the lowest states are too close to rank with confidence."], "on_the_method": {"known_error": "We have no test on such salts of divalent manganese, and in our tests on ten ionic halides without moments, to which it gave 4 to 6 eV, HSE06 was 1.1 to 2.6 eV narrower than the measured band gap."}}, "run_times": {"this_property": ["HSE06 single point with band energies (18 atoms, 12 k-points, bands at 6 k-points, spin-polarised): 59 s on 16 vCPUs (Intel Xeon)."]}}